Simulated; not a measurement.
{"formula": "VFeIr2", "space_group": "P4/mmm", "property": "optical response and colour of a metal", "method": {"name": "r²SCAN", "program": "dft", "known_error": "In our tests on 21 metals, its reflectance near 633 nm missed the measured one by 4 percentage points in the median, but by 19 to 28 in copper, TiN and AuAl₂, and in an earlier test by 38 in VN."}, "notes": ["The spectrum is that of independent particles, without local fields or spin–orbit coupling. The free electrons' damping isn't calculated, but taken as 0.1 eV. The transitions between bands are smeared by 0.1 eV, and their lifetimes, which would smooth peaks and dips, are left out.", "A reflectance is a flat surface's at normal incidence, and the colour is that of its mirror reflection in daylight. They and ε are means over polarisations. The film is free-standing and has that mean ε, and the sunlight is AM1.5G. The sphere is far smaller than the wavelength, and a value for a range is a mean over photon energy.", "These are the figures of the magnetic order that is given, and can change much with that order. The plasma energy and colour can be far off if the moments are false.", "The lowest plasmon is taken as the first energy at which ε₁ rises through zero with an ε₂ under 2, or under 5 if that zero is sharp.", "The remaining notes are on the crystal's structure and ground state.", "r²SCAN puts the magnetic metals Cr, Fe and Co too low in energy beside many of their compounds, so one that has been made can seem unstable, most of all where that element is among its competing phases.", "r²SCAN can give a metal moments that are too large, or that the real one lacks, and can choose the wrong order."], "caution": "The crystal's structure or ground state is in some doubt; see the notes after the results.", "values": {"unscreened_plasma_energy_of_free_electrons_eV": 5.4, "least_unscreened_plasma_energy_over_polarisations_eV": 4.84, "polarisation_of_plasmon_and_onset": "across c", "lowest_plasmon_eV": null, "interband_onset_eV": null, "reflectance_percent": {"450 nm": 65, "550 nm": 66, "633 nm": 62, "650 nm": 62}, "permittivity_at_633_nm": {"ε1": 9.1, "ε2": 41}, "interband_ε2": {"0.5 eV": 54, "0.75 eV": 39, "1 eV": 34, "1.25 eV": 35, "1.5 eV": 44, "2 eV": 42, "3 eV": 30, "5 eV": 9.2}, "colour_CIELAB": {"L*": 84, "a*": -2, "b*": 0, "C*": 2}, "sunlight_absorbed_by_an_opaque_piece_percent": 35, "daylight_through_a_10_nm_film_percent": 9, "width_of_hyperbolic_range_eV": 0.0, "absorption_of_a_small_sphere_in_water_um2_per_um3": {"400 to 700 nm": 7.1, "700 to 1350 nm": 3.2}, "mean_interband_ε2_from_800_to_2500_nm": 39}, "structure": {"cell": {"a": 3.836, "c": 3.637}, "sites": [["V", "1a", 0, 0, 0], ["Fe", "1c", 0.5, 0.5, 0], ["Ir", "2e", 0, 0.5, 0.5]], "relaxed_in": "r²SCAN", "starting_structure": "a calculated one from the Alexandria database"}, "ground_state": {"method": "r²SCAN", "program": "dft", "energy_above_hull_meV_per_atom": 42, "magnetic_order": "ferrimagnetic", "kind_of_order_is_decided_in_this_method": false}, "notes_on_the_results": {"notes": ["The free electrons' plasma energy is 5.40 eV (5.7 across c and 4.8 along c). The plasmon is given for light polarised across c, where the crystal conducts best. That polarisation's ε₁ first rises through zero at 1.15 eV, but with an ε₂ of 39 that is too damped to count as a plasmon. That polarisation has no plasmon up to 24 eV.", "Up to 8 eV, the mean ε₂ of the transitions between bands has a local peak of 45 at 2.2 eV. For light polarised across c, the ε₂ of the transitions between bands is already over 1 at 0.3 eV, the lowest energy that is looked at, so no onset is given.", "At 633 nm, depending on the polarisation, it reflects 61% across c and 64% along c, a contrast of 3 points.", "The absorption of a small sphere of it in water has no strong, clear peak between 0.5 and 5 eV, but rises to 52 μm² per μm³ by 5 eV. The sphere's plasmon needs ε₁ near −3.5 and a small ε₂.", "From 0.81 eV to 1.14 eV, ε₁ is negative for one polarisation and positive for another. But to count as hyperbolic it has to be larger in size than ε₂ in both, and no such range is 0.05 eV wide. Within that stretch it comes nearest at 0.88 eV, where ε is −16 + 46i across c and 9.1 + 27i along c.", "The remaining notes are on the crystal's structure and ground state.", "The magnetic order is undecided, since the lowest states are too close to rank with confidence."]}, "run_times": {"this_property": ["r²SCAN single point with independent-particle optics (4 atoms, 3,920 k-points, 1,960-point k-mesh for the optics, 71 bands, k·p interpolation between the k-points, spin-polarised): 86 s on 4 vCPUs (AMD EPYC)."]}}